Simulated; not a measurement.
{"formula": "CaMn2As2", "space_group": "I4/mmm", "property": "altermagnetism and spin splitting", "method": {"name": "r²SCAN", "program": "dft", "known_error": "Its classing of a given order agreed with a second analysis for all 137 antiferromagnets in our tests, so it is as sure as the calculated order and structure."}, "notes": ["In the calculated order, spins are opposed in all of the Mn–Mn pairs at 2.83 Å and in none at 4.00 Å. The real crystal's pattern can be another.", "The remaining notes are on the crystal's structure and ground state.", "r²SCAN can choose the wrong magnetic order, or give one to a crystal that really has none."], "caution": "The crystal's structure or ground state is in some doubt; see the notes after the results.", "values": {"is_altermagnet": false, "largest_spin_moment_within_a_sphere_μB": 3.81}, "structure": {"cell": {"a": 4.005, "c": 12.754}, "sites": [["Ca", "2a", 0, 0, 0], ["Mn", "4d", 0, 0.5, 0.25], ["As", "4e", 0, 0, 0.3704]], "relaxed_in": "r²SCAN", "starting_structure": "a calculated one from the Alexandria database"}, "ground_state": {"method": "r²SCAN", "program": "dft", "energy_above_hull_meV_per_atom": 84, "magnetic_order": "antiferromagnetic"}, "notes_on_the_results": {"notes": ["It isn't an altermagnet, since an inversion takes one spin's atoms to the other's, which makes the two spins' bands the same at every k-point. None of the orders that were searched is one.", "The remaining notes are on the crystal's structure and ground state.", "The crystal lies 84 meV per atom above another structure of this formula, one from the Materials Project in space group P-3m1.", "Calculated moments can open a gap as narrow as this crystal's in one that is really a metal, as r²SCAN's do in TaSe₂, though a real gap may also be wider."]}}